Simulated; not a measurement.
{"subject": "Diffusion of one S adatom on Nb(110)", "series": ["Adatoms on Nb(110), in which the adatom changes", "S adatoms on metals' bcc (110) faces, in which the substrate's metal changes"], "substrate": "The cell has Nb₆₄ and one adatom, in 11.41 × 11.41 Å at 109°, and is 22.5 Å high. It was cut from the bcc crystal (a = 3.294 Å in r²SCAN+rVV10), with close-packed rows along x, and its lowest 32 atoms are held. The clean slab was relaxed in each semilocal method, also from one random shake, which found nothing lower by over 0.02 eV. No other reconstruction was tried, whatever the real face does.", "method": {"r²SCAN+rVV10": "Plane-wave PAW in the DFT code, with a cutoff of 450 eV (the middle of a smooth one), 3 × 3 k-points centred on Γ, Gaussian smearing of 0.15 eV extrapolated to zero, and a dipole correction. Sites and saddles were run without spin, unless a test of each found a lower magnetic state. Each site and saddle is converged to 0.03 eV/Å on DFT's own forces, and each saddle's DFT curvature along its path is negative or nearly zero, unless a doubt says otherwise. Forces had an SCF tolerance of 1e-6 eV an atom, which is looser than the default. Each energy had the default, and the program's search for lower electronic states.", "PBEsol": "Converged in the same way at its own lattice constant (-0.7%), with a cutoff of 420 eV. Its points began at r²SCAN+rVV10's, and it had no search of its own for other sites or paths.", "RPBE": "Converged in the same way at its own lattice constant (+1.1%), with a cutoff of 420 eV. Its points began at r²SCAN+rVV10's, and it had no search of its own for other sites or paths.", "search": "The learned potential PET-MAD-S v1.6.0, corrected to this case's 10 r²SCAN+rVV10 points, proposed the structures. From 6 unlike places it found 1 site and traced 2 paths between sites. Exchange with the surface's atoms isn't covered. Every energy here is DFT's, but which sites a saddle joins, and the stability of each point in other directions, rest on that corrected potential.", "left_out": "The energies have no zero-point or thermal part, and no spin–orbit coupling. The cell is neutral, and the surface has no defects but those named."}, "known_errors": ["Against 87 measured barriers on flat faces, mostly of metals, r²SCAN+rVV10's median error is 26% (0.08 eV), more often too high than too low, which misses our mark of 20%. Between cases that share an adatom or a substrate and differ by over 0.1 eV, it has the right order in 169 of 186 pairs, with a mean error of 47% of the mean difference. The measurements have errors too, and those of different laboratories sometimes differ severalfold. On the 67 that all three have, the median errors are 25% in r²SCAN+rVV10, 26% in PBEsol and 19% in RPBE.", "Against 26 measured adsorption energies of metal atoms, nearly all on metals, r²SCAN+rVV10's median error is 26% (0.53 eV; always guessing the measured median gives 15%), and it binds too strongly in 21. That misses our mark of 10%.", "A harder search from other starts, begun on another potential, was made for 24 random cases of this sort. It changed none of 31 barriers by over 0.03 eV, and 2 more had a value in only one of the searches. Rearranged structures are only met by chance, and it met one over 0.1 eV below the usual search's lowest in 1 of those cases. In one its lowest site was 1.6 eV (20%) higher.", "In 15 random cases on flat metals, two more layers with a finer k-mesh and more vacuum changed barriers by a mean of 0.01 eV (2% of their mean size) and at most 0.03 eV, and adsorption energies by a mean of 0.04 eV (1% or less of their mean size) and at most 0.14 eV. In 1 case the larger cell gave no barrier. In one more the two cells' lowest sites were unlike structures, 2.8 eV apart.", "In 11 random cases on flat metals, a wider cell changed barriers by a mean of 0.01 eV (3% of their mean size) and at most 0.07 eV, and adsorption energies by a mean of 0.04 eV (1% of their mean size) and at most 0.11 eV. In one more the two cells' lowest sites were unlike structures, 1.1 eV apart."], "meanings": "An adsorption energy is from the clean slab and the free atom, and is negative where the atom binds. A barrier for hopping is the highest saddle on the lowest route that was found from the adatom's lowest site to a copy of it, less that site's energy. A structure counts as rearranged, and not as a site, if an atom of the slab has left its place, or if the adatom lies over 2 Å below where it would touch the slab from above (by covalent radii).", "energies_eV": {"barrier for hopping, in the easiest direction": {"r²SCAN+rVV10": 0.622, "PBEsol": 0.659, "RPBE": 0.567}, "adsorption energy": {"r²SCAN+rVV10": -6.798, "PBEsol": -6.867, "RPBE": -6.04}}, "agreement_between_methods": ["The barrier for hopping spans 0.092 eV among these 3 methods, or 15% of their mean size.", "The adsorption energy spans 0.827 eV among these 3 methods, or 13% of their mean size.", "They agree on the sign of each energy that more than one of them gives."], "rates_per_second": {"about": "At 25, 100, 250 and 400 °C, for crossing one copy of that saddle from the site that its barrier counts from, by transition-state theory with no tunnelling or recrossing. Every method takes r²SCAN+rVV10's prefactors, which treat the adatom alone, on a held slab, as a quantum harmonic oscillator. The prefactors haven't been checked against measurements, and an error of 0.1 eV in a barrier changes a rate 49-fold at 25 °C and 5.6-fold at 400 °C.", "hopping, in the easiest direction": {"prefactor": "3.1e12, 3.1e12, 3.1e12, 3.1e12 (from vibrations of 3.0, 8.1 and 9.3 THz at the site, and 7.7 and 9.7 THz across the saddle)", "r²SCAN+rVV10": "9.4e1, 1.2e4, 3.1e6, 6.7e7", "PBEsol": "2.2e1, 3.9e3, 1.4e6, 3.6e7", "RPBE": "8.0e2, 6.7e4, 1.1e7, 1.7e8", "fastest_over_slowest": "36, 17, 7.7, 4.9"}}, "routes_in_r²SCAN+rVV10": {"barrier for hopping, in the easiest direction": "Routes of this height span the whole plane. On the corrected potential one of them has 1 move, of 2.9 Å, and advances by (2.9, 0.0) Å."}, "sites_and_saddles_in_r²SCAN+rVV10": {"lowest site": {"place": "a long bridge (the lattice's own site)", "nearest_neighbours_A": "2 Nb at 2.42, 2 Nb at 2.83", "height_over_the_clean_slab's_outermost_atom_A": 1.7, "most_displaced_atom_of_the_slab": "Nb, by 0.10 Å", "adatom's_Bader_charge_e": -1.08, "adatom's_Hirshfeld_moment_muB": 0.0, "change_in_the_work_function_eV": 0.08, "atoms_around_the_adatom_A": "S 0.00 0.00 0.00; Nb 1.01 1.42 -1.68; Nb -1.01 -1.42 -1.67; Nb 1.89 -1.34 -1.62; Nb -1.89 1.34 -1.62; Nb 0.00 0.00 -3.91"}, "saddle of the hop": {"energy_over_the_lowest_site_eV": 0.622, "place": "a short bridge", "nearest_neighbours_A": "2 Nb at 2.39", "height_over_the_clean_slab's_outermost_atom_A": 1.78, "most_displaced_atom_of_the_slab": "Nb, by 0.21 Å", "adatom's_Bader_charge_e": -1.04, "adatom's_Hirshfeld_moment_muB": 0.0, "change_in_the_work_function_eV": 0.08, "adatom's_rough_share_of_the_motion_along_the_path": 0.91, "atoms_around_the_adatom_A": "S 0.00 0.00 0.00; Nb -1.62 0.07 -1.76; Nb 1.62 -0.06 -1.76; Nb -0.44 -2.64 -1.71; Nb 0.44 2.64 -1.71; Nb 2.47 -2.74 -1.77; Nb -2.46 2.74 -1.77"}}, "clean_surface": {"work_function_eV": {"r²SCAN+rVV10": 4.67, "PBEsol": 4.6, "RPBE": 4.35}, "top_layer's_d_band_centre_from_the_Fermi_level_eV": {"r²SCAN+rVV10": {"Nb": 0.98}}}, "free_atom": {"moment_muB": {"r²SCAN+rVV10": 2.0, "PBEsol": 2.0, "RPBE": 2.0}}, "run_times": ["r²SCAN+rVV10 relaxation of a bulk metal in the DFT code (1 atoms): 10 s on 8 vCPUs (AMD EPYC).", "r²SCAN+rVV10 relaxation of a clean slab (64 atoms): 424 s on 16 vCPUs (AMD EPYC).", "search for sites and paths on the learned potential PET-MAD-S v1.6.0 (65 atoms): 70 s on 8 vCPUs (Intel Xeon).", "r²SCAN+rVV10 single points that steer the search in the DFT code (65 atoms): 14 s on one H100.", "search for sites and paths on the learned potential PET-MAD-S v1.6.0, corrected to the DFT points so far, 2 runs (65 atoms): 148 to 160 s each on 8 vCPUs (Intel Xeon).", "r²SCAN+rVV10 points that settle a minimum, and its search for lower states, in the DFT code (65 atoms): 53 s on one H100.", "r²SCAN+rVV10 points that settle a saddle, and its search for lower states, in the DFT code (65 atoms): 61 s on one H100.", "r²SCAN+rVV10 single point of a clean slab, with the search for lower states, in the DFT code (64 atoms): 1,320 s on 16 vCPUs (Intel Xeon).", "r²SCAN+rVV10 states of a free atom in the DFT code (1 atoms): 236 s on 8 vCPUs (AMD EPYC).", "r²SCAN+rVV10 single points for the adatom's vibrations in the DFT code, 2 runs (65 atoms): 23 to 30 s each on one H100.", "PBEsol relaxation of a bulk metal in the DFT code (1 atoms): 8 s on 8 vCPUs (AMD EPYC).", "PBEsol relaxation of a clean slab, 2 runs (64 atoms): 22 to 318 s each on 16 vCPUs (AMD EPYC).", "PBEsol single point of a clean slab, with the search for lower states, in the DFT code (64 atoms): 333 s on 16 vCPUs (AMD EPYC).", "PBEsol states of a free atom in the DFT code (1 atoms): 37 s on 8 vCPUs (AMD EPYC).", "PBEsol points that settle a minimum, and its search for lower states, in the DFT code (65 atoms): 27 s on one H100.", "PBEsol points that settle a saddle, and its search for lower states, in the DFT code (65 atoms): 35 s on one H100.", "RPBE relaxation of a bulk metal in the DFT code (1 atoms): 8 s on 8 vCPUs (AMD EPYC).", "RPBE relaxation of a clean slab, 2 runs (64 atoms): 37 to 348 s each on 16 vCPUs (AMD EPYC).", "RPBE single point of a clean slab, with the search for lower states, in the DFT code (64 atoms): 356 s on 16 vCPUs (AMD EPYC).", "RPBE states of a free atom in the DFT code (1 atoms): 31 s on 8 vCPUs (AMD EPYC).", "RPBE points that settle a minimum, and its search for lower states, in the DFT code (65 atoms): 34 s on one H100.", "RPBE points that settle a saddle, and its search for lower states, in the DFT code (65 atoms): 39 s on one H100."]}